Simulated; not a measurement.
{"formula": "Zr4ZnO2", "space_group": "Cmcm", "property": "Bader charges", "method": {"name": "r²SCAN, with Bader's analysis of the density", "program": "our DFT code", "known_error": "In our tests on over 100 crystals, our DFT code's and VASP's mean charges of an element differed by 0.01 e in the median, and by about 0.3 e at most, in perchlorates, where our DFT code's match a calculation with all the electrons."}, "notes": ["Sites are numbered by element in the order of the structure's list, and are given only where an element's atoms differ by 0.05 e or more.", "A Bader charge is not an oxidation state: in a salt it's usually smaller, and in an alloy it also counts how the atoms share the space.", "Our own script averages the atoms' charges, and gives any maximum of the density on a bond between two like atoms of a non-metal or metalloid to those atoms.", "Electrons between the atoms, as in an electride, count as an atom's unless the density has a maximum there."], "structure": {"cell": {"a": 3.479, "b": 11.048, "c": 11.258}, "sites": [["Zr", "4a", 0, 0, 0], ["Zr", "4c", 0, 0.4286, 0.25], ["Zr", "8f", 0, 0.2581, 0.6059], ["Zn", "4c", 0, 0.1146, 0.25], ["O", "8f", 0, 0.3752, 0.062]], "relaxed_in": "r²SCAN", "starting_structure": "a calculated one from the Alexandria database"}, "values": {"mean_charges_e": {"Zr": 1.17, "Zn": -1.64, "O": -1.52}, "charges_of_unlike_sites_e": {"Zr1": 1.41, "Zr2": 1.08, "Zr3": 1.09}, "mean_basin_volumes_Å3": {"Zr": 16.1, "Zn": 22.2, "O": 10.9}}, "ground_state": {"method": "r²SCAN", "program": "our DFT code", "energy_above_hull_meV_per_atom": 83, "magnetic_order": "none"}, "run_times": {"this_property": ["Our DFT code, r²SCAN single point with Bader charges (14 atoms, 450 k-points): 17 s on 16 vCPUs (AMD EPYC)."]}}